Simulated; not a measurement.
{"formula": "Ta2VO6", "space_group": "P4_2/mnm", "property": "band gap and magnetic moments under pressure", "method": {"name": "r²SCAN+U (U = 1 eV on V), from cells of slightly less and more volume with the shape and atoms relaxed, at 0 K", "program": "dft", "known_error": "In our tests of r²SCAN on nine mostly stiff crystals without moments, the gap's dE/d ln V was on average 1.0 eV from the measured one and its dE/dP 7 meV per GPa, though a soft crystal's error per GPa can be many times that, and those tests say nothing of a magnet's slopes."}, "notes": ["The slopes leave out spin–orbit coupling, which can change them.", "The remaining notes are on the crystal's structure and ground state.", "In our tests on oxides, the gap in r²SCAN with a U missed measured ones by 0.5 eV on average, and was about as often too wide as too narrow.", "r²SCAN+U can choose the wrong magnetic order, or give one to a crystal that really has none."], "caution": "The crystal's structure or ground state is in some doubt; see the notes after the results.", "values": {"gap_slope_with_pressure_meV_per_GPa": -11.7, "gap_slope_with_log_volume_eV": 2.41, "least_direct_gap_slope_with_log_volume_eV": 2.25, "log_moment_slope_with_log_volume": 0.27, "hydrostatic_bulk_modulus_GPa": 206}, "structure": {"cell": {"a": 4.778, "c": 9.149}, "sites": [["Ta", "4e", 0, 0, 0.3306], ["V", "2a", 0, 0, 0], ["O", "4f", 0.313, 0.313, 0], ["O", "8j", 0.2951, 0.2951, 0.3233]], "relaxed_in": "r²SCAN+U (U = 1 eV on V)", "starting_structure": "a measured one from the Crystallography Open Database"}, "ground_state": {"method": "r²SCAN+U", "program": "dft", "energy_above_hull_meV_per_atom": 0, "band_gap_eV": 0.85, "band_gap_with_spin_orbit_eV": 0.85, "magnetic_order": "antiferromagnetic"}, "notes_on_the_results": {"notes": ["With 2% less and more volume (steps of 0.02 in ln V), and the shape and atoms relaxed, in the same magnetic order, the pressure changes by +4.32 and −3.93 GPa, which is a bulk modulus of 206 GPa. Each 1% of volume changes a by 0.36% and c by 0.27%.", "The r²SCAN+U gap changes by −46 meV when squeezed and by +50 meV when stretched, so dE/d ln V is 2.41 eV and dE/dP is −11.7 meV per GPa.", "The least direct gap changes by −43 meV when squeezed and by +47 meV when stretched, so its dE/d ln V is 2.25 eV and its dE/dP is −10.9 meV per GPa.", "The integral of the spin density's size, which is 0.33 μB per atom, changes by −0.57% when squeezed and by +0.53% when stretched, so d ln m/d ln V is 0.27.", "The remaining notes are on the crystal's structure and ground state.", "Its volume ends 5% larger than in the measured structure from which it began, which is beyond the usual error.", "The lowest calculated mixture of competing phases rests on the fitted energy of V, with which that metal's compounds are usually off by 0.1 eV for each of its atoms, and seldom by over 0.3. Alloys and other metal-rich compounds of V are left out in r²SCAN+U, and one of them might lower the mixture."]}, "run_times": {"this_property": ["r²SCAN+U relaxation in a fixed cell, 6 runs (36 atoms, 90 k-points, spin-polarised): from 53 s (2 steps) to 5.6 min (5 steps) on 16 vCPUs, summing to 18 min.", "r²SCAN+U single point with band energies, 3 runs (36 atoms, 90 k-points, bands at 55 k-points, spin-polarised): 60 s to 3.0 min each on 16 vCPUs, summing to 5.0 min.", "Together these used 6.0 vCPU-hours."]}}